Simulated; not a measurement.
{"formula": "MgSiN2", "space_group": "Pna2_1", "property": "point defect", "of": {"defect": "interstitial N"}, "method": {"name": "HSE06 supercell at one k-point, with the atoms held where r²SCAN left them after a search in PBEsol, and corrected for its size", "program": "VASP 6.6.1, with our DFT code for the band gap and the permittivities, and pydefect 0.10.1 for the correction", "known_error": "This sort of defect wasn't checked systematically, but donors' levels deeper than 0.1 eV were 0.3 eV from measured ones on average, and anion vacancies' 0.5 eV."}, "notes": ["Charges from +3 to −3 were calculated, in a supercell of 64 atoms whose images lie 9.7 Å apart. There, at one mean-value k-point, away from Γ, VASP relaxed 24 defect structures with PBEsol, and then, with r²SCAN, the best at each charge that the defect held. A relaxation stops, often at its first step in the second functional, once it is predicted to gain under 4 meV more in the first or 8 meV in the second, and that gain is counted. One that runs out of steps may have up to 50 meV left. The size correction (after Kumagai and Oba) uses a static permittivity of 7.5 to 9.3 by axis.", "Each charge's spin was chosen in PBEsol, at a k-point that splits degenerate levels, so a higher one may be the true one. Only its likeliest places were calculated, so a lower one may have been missed. Only the nearest neighbours are listed, so longer bonds may be left out.", "The remaining notes are on the crystal's structure and ground state.", "The gap in r²SCAN is typically 20 to 30% too narrow, by our tests."], "caution": "Some of these results are doubtful; see the notes after them.", "structure": {"cell": {"a": 5.271, "b": 6.454, "c": 4.985}, "sites": [["Mg", "4a", 0.0846, 0.1228, 0], ["Si", "4a", 0.0701, 0.6255, 0.0124], ["N", "4a", 0.0484, 0.5953, 0.3594], ["N", "4a", 0.1094, 0.1557, 0.423]], "relaxed_in": "r²SCAN", "starting_structure": "a calculated one from the Materials Project"}, "values": {"host_band_gap_eV": 5.53, "stable_charges": [2, 1, 0, -1, -3], "transition_levels": [{"charges": "+2/+1", "above_valence_band_eV": 0.69, "below_conduction_band_eV": 4.84}, {"charges": "+1/0", "above_valence_band_eV": 1.52, "below_conduction_band_eV": 4.01}, {"charges": "0/-1", "above_valence_band_eV": 2.44, "below_conduction_band_eV": 3.09}, {"charges": "-1/-3", "above_valence_band_eV": 5.13, "below_conduction_band_eV": 0.4}]}, "ground_state": {"method": "r²SCAN", "program": "our DFT code", "energy_above_hull_meV_per_atom": 0, "magnetic_order": "none"}, "notes_on_the_results": {"notes": ["VASP then ran HSE06 on seven of the defect's structures and on the perfect cell, with the atoms held. Those are the states that were stable in r²SCAN or might become so, and the hybrid hasn't tested any other charge. The valence-band top is the perfect cell's highest level, moved by r²SCAN's step from its k-point to the true top, and the gap of 5.5 eV is HSE06's by our DFT code.", "As the Fermi level rises through the gap, the defect's charge goes from +2 to +1, then 0, then −1, then −3. (+2/+1) lies 0.69 eV above the valence-band top and 4.84 eV below the conduction-band bottom. (+1/0) lies 1.52 eV above the valence-band top and 4.01 eV below the conduction-band bottom. (0/−1) lies 2.44 eV above the valence-band top and 3.09 eV below the conduction-band bottom. (−1/−3) lies 5.13 eV above the valence-band top and 0.40 eV below the conduction-band bottom. It takes more than one electron at once (negative U), and there the charge −2 lies 0.83 eV higher.", "Counting from the valence-band top, the study from r²SCAN's energies, in the same gap, has (+2/+1) at 0.91 eV; (+1/0) at 1.56 eV; (0/−1) at 2.51 eV; (−1/−3) at 5.14 eV.", "At a charge of −3, it has 2 Si at 1.75 Å and 2 Mg at 1.87 to 1.95 Å, and one N atom has moved 1.1 Å away from it. At a charge of −1, it has 1 N at 1.50 Å and 1 Si at 1.68 Å. At a charge of 0, with one unpaired electron and 82% of the atoms' spin on two N, it has 1 N at 1.39 Å. At a charge of +1, it has 1 N at 1.26 Å. At a charge of +2, with one unpaired electron and 65% of the atoms' spin on one N, it has 1 N at 1.22 Å.", "At a charge of +2, HSE06 leaves a force of 1.6 eV/Å, net of any in the perfect cell, on an atom, so that state might gain up to some tenths of an eV by relaxing.", "HSE06 often makes so wide a gap too narrow, by a few tenths of an eV or, in the widest, by over 2 eV, so levels may lie further from one edge or both than is given, and one just inside the true gap may be missed.", "The remaining notes are on the crystal's structure and ground state.", "Learned potentials relaxed some other structures of this formula and put them higher, and DFT didn't calculate them, so one may still be lower."]}, "run_times": {"this_property": ["Our DFT code, r²SCAN single point (16 atoms, 72 k-points): 8 s on 4 vCPUs (Intel Xeon).", "Our DFT code, HSE06 single point with band energies (16 atoms, 36 k-points, bands at 1 k-point): 19 s on 16 vCPUs (AMD EPYC).", "Our DFT code, r²SCAN single point with band energies (16 atoms, 108 k-points, bands at 4 k-points): 9 s on 4 vCPUs (AMD EPYC).", "Our DFT code, r²SCAN DFPT Γ-point phonons, permittivity and Born charges with their ground state (16 atoms, 72 k-points, 288-point k-mesh for the field's response in a reduced basis): 4.5 min on 16 vCPUs (AMD EPYC).", "pydefect, finite-size charge corrections, 34 runs: 1 to 4 s each on 4 vCPUs, summing to 69 s.", "Its runs, timed or not, include those on the perfect crystal, and the semilocal search for the defect's structures."]}}